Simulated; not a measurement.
{"formula": "AgMn2SnCl8", "space_group": "P2/m", "property": "magnetic ground state among collinear orders", "method": {"name": "r²SCAN+U (U = 1.7 eV on Mn)", "program": "dft", "known_error": "On oxides and halides with a U in our tests, it told rightly whether a magnet has a net moment or is an antiferromagnet in 158 of 184, missed measured ordered moments by 0.3 μB on average, and gave an order to 10 of 11 that really have none. Its competing phases and elements may have used any of our builds. Put on one zero, their energies agreed within 0.13 meV per atom in nine of ten, but about one magnetic run in fifty ended in another state."}, "notes": ["The moments are spins alone, and a site's is that within a sphere whose radius is about 0.4 of its atom's shortest bond.", "A label such as Cl1 counts that element's sites, in the structure's order.", "The values with spin–orbit coupling rest on a further run, with no atom moved and the spins started along c. All the others leave it out.", "Moments that are too large can reverse the polarisation's sign, as they do in iron."], "caution": "Some of these results are doubtful; see the notes after them.", "values": {"magnetic_order": "ferromagnetic", "kind_of_order_is_decided_in_this_method": true, "net_moment_μB_per_formula_unit": 9.01, "magnetisation_T": 0.36, "site_moments_μB": {"Mn": 4.44, "Sn": -0.21, "Cl1": 0.04, "Cl3": -0.07}, "spin_polarisation_at_fermi_level_percent": -10, "with_spin_orbit": {"sizes_of_spin_moments_μB": {"Mn": 4.44, "Sn": 0.21}, "net_spin_moment_μB_per_formula_unit": 9.02}, "without_it_on_the_same_k_points": {"sizes_of_spin_moments_μB": {"Mn": 4.44, "Sn": 0.21}, "net_spin_moment_μB_per_formula_unit": 9.02}, "list_of_orders": [{"order": "parallel spins", "energy_meV_per_magnetic_atom": 0}, {"order": "spins opposed in all of the Mn–Mn pairs at 3.71 Å, all at 6.01 Å and all at 6.31 Å", "energy_meV_per_magnetic_atom": 27}, {"order": "spins opposed in none of the Mn–Mn pairs at 3.71 Å, none at 6.01 Å and all at 6.31 Å", "energy_meV_per_magnetic_atom": 30}, {"order": "spins opposed in all of the Mn–Mn pairs at 3.71 Å, all at 6.01 Å and none at 6.31 Å", "energy_meV_per_magnetic_atom": 39}]}, "structure": {"cell": {"a": 6.014, "b": 7.689, "c": 6.307, "beta": 90.37}, "sites": [["Ag", "1a", 0, 0, 0], ["Mn", "2l", 0.5, 0.241, 0.5], ["Sn", "1b", 0, 0.5, 0], ["Cl", "2m", 0.2797, 0, 0.6577], ["Cl", "2n", 0.2736, 0.5, 0.6599], ["Cl", "4o", 0.2441, 0.2583, 0.1766]], "relaxed_in": "r²SCAN+U (U = 1.7 eV on Mn)", "starting_structure": "a calculated one from the Alexandria database"}, "ground_state": {"method": "r²SCAN+U", "program": "dft", "energy_above_hull_meV_per_atom": 74}, "notes_on_the_results": {"notes": ["By their coarse meshes of k-points, the list's energies can be several meV off.", "The polarisation is averaged over about 0.1 eV, and is negative since it favours the minority spin.", "This is the lowest state found from 13 collinear starts. The list's distances and energies, per Mn, are from rougher runs with fewer k-points, on the structure relaxed from parallel spins. With the two compared states relaxed and with the full k-points, the best other state (spins opposed in none of the pairs at 3.71 Å, none at 6.01 Å and all at 6.31 Å) lies 28 meV per Mn higher. The list leaves out further states, from +40 up.", "The electrons with a U may settle in several states, and this is the lowest that a search found in this cell.", "It isn't a half-metal: the minority spin has a gap of 3.01 eV, but the bands that touch have opposite spins.", "The crystal comes out as a metal with its U, which suits insulators: a U favours moments, and an order of charges or orbitals that would open a gap can be missed."]}}